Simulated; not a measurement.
{"formula": "NbNiP2", "space_group": "Pnma", "property": "surface energy and work function", "of": {"face": "(1 0 0)", "termination": "P, with P at 0.31 Å and NbNi at 0.97 Å beneath it as cut"}, "method": {"name": "r²SCAN on a slab", "program": "dft", "known_error": "In our r²SCAN tests, work functions were 0.2 eV too low on average and up to 0.7 (37 faces of 16 crystals), and five elements' mean surface energies within 21% of measurement; compounds' are untested."}, "notes": ["The slab has no spin, so any moment that Ni would take up at the face is left out.", "The surface stress is rough: in our test on one face of a metal, it went from 0.8 to 1.9 N/m with the mesh and the thickness.", "The cut breaks 14.7 Ni–P (2.29 to 2.36 Å), 9.8 Nb–Ni (2.87 to 2.90 Å), 9.8 Nb–P (2.52 Å) and 4.9 Nb–Nb (3.32 Å) bonds per nm², for the two new faces together.", "The slab is bare and stoichiometric. A learned potential (PET-OMat) chose its cut and starting positions, from which r²SCAN relaxed it. A reconstruction may have been missed, and no other thickness was tried.", "The remaining notes are on the crystal's structure and ground state.", "A real form can lie above another if it is made at high pressure or temperature. DFT can also misrank two forms, as r²SCAN puts rutile above anatase, and hcp Co above bcc."], "caution": "The crystal's structure or ground state is in some doubt; see the notes after the results.", "structure": {"cell": {"a": 5.392, "b": 3.339, "c": 12.187}, "sites": [["Nb", "4c", 0.0143, 0.25, 0.1702], ["Ni", "4c", 0.0171, 0.25, 0.4147], ["P", "4c", 0.1374, 0.25, 0.6901], ["P", "4c", 0.1948, 0.25, 0.9633]], "relaxed_in": "r²SCAN", "starting_structure": "a measured one from the Crystallography Open Database", "slab": {"atoms": 32, "thickness_A": 10.8, "surface_cell": {"a": 3.34, "b": 12.19, "gamma": 90.0}}}, "values": {"surface_energy_J_per_m2": 1.76, "work_function_eV": 4.9, "tensile_surface_stress_averaged_over_directions_N_per_m": 2.3, "outer_atoms_move_out_from_slab_middle_A": {"P": -0.28}}, "ground_state": {"method": "r²SCAN", "program": "dft", "energy_above_hull_meV_per_atom": 11, "magnetic_order": "none"}, "notes_on_the_results": {"notes": ["The remaining notes are on the crystal's structure and ground state.", "The crystal lies 11 meV per atom above another structure of this formula, one built by analogy with a form of WNiP₂, in space group P6_3/mmc."]}, "run_times": {"this_property": ["The learned potential PET-OMat, first guess at the structure, which DFT may not use (16 atoms): 8 s on 4 vCPUs (AMD EPYC).", "The learned potential PET-OMat, screening and relaxations of candidate slabs, 3 runs (at most 112 atoms): from 59 s (1 face) to 3.3 min (14 faces) on 16 vCPUs, summing to 5.5 min.", "r²SCAN relaxation in a fixed cell, 3 runs (cell with vacuum): from 14 s (16 atoms, 77 k-points, 5 steps) to 44 s (48 atoms, 33 k-points, 7 steps) on 16 vCPUs (AMD EPYC), summing to 90 s.", "r²SCAN single point, 6 runs: from 13 s (16 atoms, 187 k-points, cell with vacuum) to 54 s (48 atoms, 85 k-points, cell with vacuum) on 16 vCPUs (AMD EPYC), summing to 3.0 min.", "Together these used 2.7 vCPU-hours.", "These runs were for 3 cuts of its faces together."]}}